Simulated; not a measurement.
{"formula": "Be2CoBr6", "space_group": "C2/c", "property": "Bader charges", "method": {"name": "r²SCAN+U+rVV10 (U = 2.3 eV on Co), with Bader's analysis of the density", "program": "our DFT code", "known_error": "In our tests on over 100 crystals, our DFT code's and VASP's mean charges of an element differed by 0.01 e in the median, and by about 0.3 e at most, in perchlorates, where our DFT code's match a calculation with all the electrons."}, "notes": ["Sites are numbered by element in the order of the structure's list, and are given only where an element's atoms differ by 0.05 e or more.", "A Bader charge is not an oxidation state: in a salt it's usually smaller, and in an alloy it also counts how the atoms share the space.", "Our own script averages the atoms' charges, and gives any maximum of the density on a bond between two like atoms of a non-metal or metalloid to those atoms.", "The remaining notes are on the crystal's structure and ground state.", "In our tests on five chlorides and bromides, the gap in r²SCAN with a U was up to 1.5 eV too narrow.", "r²SCAN+U+rVV10 can choose the wrong magnetic order, or give one to a crystal that really has none."], "caution": "The crystal's structure or ground state is in some doubt; see the notes after the results.", "values": {"mean_charges_e": {"Be": 1.69, "Co": 1.11, "Br": -0.75}, "charges_of_unlike_sites_e": {"Br1": -0.7, "Br2": -0.69, "Br3": -0.84}, "mean_basin_volumes_Å3": {"Be": 2.1, "Co": 13.8, "Br": 36.3}}, "structure": {"cell": {"a": 13.025, "b": 12.972, "c": 6.112, "beta": 113.83}, "sites": [["Be", "8f", 0.2109, 0.079, 0.3187], ["Co", "4e", 0, 0.2984, 0.25], ["Br", "8f", 0.1105, 0.403, 0.5966], ["Br", "8f", 0.1214, 0.21, 0.0983], ["Br", "8f", 0.1605, 0.0675, 0.6174]], "relaxed_in": "r²SCAN+U+rVV10 (U = 2.3 eV on Co)", "starting_structure": "a calculated one from the Alexandria database"}, "ground_state": {"method": "r²SCAN+U+rVV10", "program": "our DFT code", "energy_above_hull_meV_per_atom": 34, "magnetic_order": "antiferromagnetic"}, "notes_on_the_results": {"notes": ["The remaining notes are on the crystal's structure and ground state.", "The crystal's relaxation moved far from the starting structure."]}, "run_times": {"this_property": ["Our DFT code, r²SCAN+U+rVV10 single point with Bader charges (18 atoms, 90 k-points, spin-polarised): 31 s on 16 vCPUs (AMD EPYC)."]}}